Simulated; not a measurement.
{"formula": "C13H15ClINO2", "space_group": "P-1", "property": "relaxed structure and formation energy", "method": {"name": "r²SCAN+rVV10", "program": "dft", "known_error": "On molecular and organic crystals with hydrogen in our tests, none with a Hubbard U, it put 14 formation energies 0.1 eV per atom below their measured enthalpies, and made volumes 5% too small, on average. Its competing phases and elements may have used any of our builds. Put on one zero, their energies agreed within 0.13 meV per atom in nine of ten, but about one magnetic run in fifty ended in another state."}, "notes": ["The values with spin–orbit coupling rest on a further run, with no atom moved. All the others leave it out.", "The hull is built from a list of measured and predicted phases of these elements, in the same method. Most of those were relaxed by a learned potential and then loosely by DFT, which in a few left the potential's cell as it was.", "The formation energy leaves out zero-point energy, which matters with so much hydrogen, and in our tests those of compounds rich in N–H bonds lay 0.06 to 0.19 eV per atom below their measured enthalpies.", "The cohesive energy is relative to free atoms, and not to free molecules.", "An organic compound can lie far above the hull and still keep, since its bonds change only over high barriers.", "The groups are judged by their atoms' distances, and leave out bonds to metals.", "A label such as C1 counts that element's sites, in the structure's order.", "The formation energy is relative to graphite, H₂ molecules, O₂ molecules, N₂ molecules, solid I₂ and Cl₂ molecules.", "Our list of phases has no other structure of this formula, so none was compared."], "caution": "Some of these results are doubtful; see the notes after them.", "values": {"formation_energy_eV_per_atom": -0.225, "energy_above_hull_meV_per_atom": 171, "cohesive_energy_eV_per_atom": 4.73, "band_gap_eV": 1.77, "gap_is_direct": false, "least_direct_gap_eV": 1.91, "density_g_per_cm3": 1.83, "volume_Å3_per_atom": 10.46, "magnetic_order": "none", "formation_energy_with_spin_orbit_eV_per_atom": -0.224, "band_gap_with_spin_orbit_eV": 1.76, "least_direct_gap_with_spin_orbit_eV": 1.9, "covalent_groups_of_non_metals_per_formula_unit": {"C13H11IN": 1, "H2O": 2}, "dimensions_of_bonding": 0, "is_polar": false, "nearest_neighbours_Å": {"H–O": 0.98, "H–N": 1.04, "C–H": 1.08, "C–C": 1.35, "C–I": 2.1, "H–Cl": 2.13}, "neighbours": {"C1 and C10": "3 C at 1.40 to 1.45 Å", "C2, C3, C5, C7, C9, C11, C12 and C13": "1 H at 1.08 to 1.09 Å and 2 C at 1.35 to 1.45 Å (C–C–C 119 to 125°)", "C4 and C6": "1 H at 1.08 Å, 1 N at 1.34 to 1.35 Å and 1 C at 1.37 Å (N–C–C 120 to 121°)", "C8": "2 C at 1.39 Å (121° apart) and 1 I at 2.10 Å", "H1, H2, H3, H5, H7, H8, H9, H11, H13 and H15": "1 C at 1.08 to 1.09 Å", "H4, H6 and H12": "1 O at 0.98 Å, facing 1 Cl at 2.13 to 2.24 Å (O–H···Cl 173 to 174°)", "H10": "1 N at 1.04 Å, facing 1 O at 1.68 Å (N–H···O 164°)", "H14": "1 O at 0.98 Å, facing 1 O at 1.77 Å (O–H···O 172°)", "O1 and O2": "2 H at 0.98 Å (105 to 106° apart)", "N": "1 H at 1.04 Å and 2 C at 1.34 and 1.35 Å (C–N–C 121°)", "I": "1 C at 2.10 Å", "Cl": "3 H (1 at 2.13, 1 at 2.19 and 1 at 2.24 Å)"}, "lowest_mixture_of_other_formulas": [{"formula": "C", "share_of_atoms": 0.346}, {"formula": "CH4", "space_group": "I-43m", "share_of_atoms": 0.24, "formation_energy_eV_per_atom": -0.258, "structure_is_from": "the Materials Project"}, {"formula": "(H3O)Cl·2H2O", "space_group": "Cc", "share_of_atoms": 0.222, "formation_energy_eV_per_atom": -1.036, "structure_is_from": "the Materials Project"}, {"formula": "NH4I", "space_group": "P4/nmm", "share_of_atoms": 0.091, "formation_energy_eV_per_atom": -0.499, "structure_is_from": "the Materials Project"}, {"formula": "NH4Cl", "space_group": "P-43m", "share_of_atoms": 0.061, "formation_energy_eV_per_atom": -0.706, "structure_is_from": "the Materials Project"}, {"formula": "NH4I3", "space_group": "Pnma", "share_of_atoms": 0.04, "formation_energy_eV_per_atom": -0.387, "structure_is_from": "the Materials Project"}], "energy_above_that_mixture_meV_per_atom": 171}, "structure": {"cell": {"a": 7.879, "b": 9.724, "c": 9.831, "alpha": 98.51, "beta": 98, "gamma": 108.89}, "sites": [["C", "2i", 0.0162, 0.3615, 0.3136], ["C", "2i", 0.0123, 0.5439, 0.7759], ["C", "2i", 0.1005, 0.7884, 0.7238], ["C", "2i", 0.1488, 0.6001, 0.8933], ["C", "2i", 0.1552, 0.4094, 0.4395], ["C", "2i", 0.2364, 0.8379, 0.842], ["C", "2i", 0.273, 0.5502, 0.4886], ["C", "2i", 0.329, 0.2917, 0.1332], ["C", "2i", 0.3463, 0.1951, 0.2209], ["C", "2i", 0.4105, 0.6004, 0.6167], ["C", "2i", 0.435, 0.5045, 0.7053], ["C", "2i", 0.4368, 0.4421, 0.1705], ["C", "2i", 0.4767, 0.2494, 0.3447], ["H", "2i", 0.0686, 0.5735, 0.2469], ["H", "2i", 0.0858, 0.8657, 0.6583], ["H", "2i", 0.1609, 0.3229, 0.4962], ["H", "2i", 0.126, 0.1274, 0.6248], ["H", "2i", 0.1754, 0.5326, 0.9658], ["H", "2i", 0.2245, 0.0516, 0.5282], ["H", "2i", 0.2656, 0.6366, 0.4317], ["H", "2i", 0.26, 0.0787, 0.1944], ["H", "2i", 0.3312, 0.9514, 0.8726], ["H", "2i", 0.3533, 0.7824, 0.0187], ["H", "2i", 0.3538, 0.3871, 0.6775], ["H", "2i", 0.3687, 0.8509, 0.2478], ["H", "2i", 0.4225, 0.5183, 0.1034], ["H", "2i", 0.4336, 0.1541, 0.7454], ["H", "2i", 0.4926, 0.1738, 0.4123], ["O", "2i", 0.2471, 0.1301, 0.6106], ["O", "2i", 0.4553, 0.8377, 0.1894], ["N", "2i", 0.2584, 0.7438, 0.9242], ["I", "2i", 0.1395, 0.2127, 0.9414], ["Cl", "2i", 0.1515, 0.8643, 0.3603]], "relaxed_in": "r²SCAN+rVV10", "before_relaxation": {"source": "a measured one from the Crystallography Open Database", "space_group": "P-1", "cell": {"a": 8.031, "b": 9.925, "c": 10.097, "alpha": 97.92, "beta": 99.42, "gamma": 109}, "sites": [["C", "2i", 0.0119, 0.3627, 0.3097], ["C", "2i", 0.0192, 0.5451, 0.7777], ["C", "2i", 0.0972, 0.7844, 0.7309], ["C", "2i", 0.1491, 0.6016, 0.8958], ["C", "2i", 0.1495, 0.4121, 0.4364], ["C", "2i", 0.2254, 0.8346, 0.8494], ["C", "2i", 0.2668, 0.548, 0.4841], ["C", "2i", 0.3396, 0.2957, 0.1401], ["C", "2i", 0.3564, 0.2024, 0.2272], ["C", "2i", 0.4033, 0.5984, 0.6124], ["C", "2i", 0.4262, 0.505, 0.7002], ["C", "2i", 0.4472, 0.4429, 0.1775], ["C", "2i", 0.4847, 0.2551, 0.3494], ["H", "2i", 0.0488, 0.554, 0.245], ["H", "2i", 0.0816, 0.849, 0.6757], ["H", "2i", 0.1565, 0.3432, 0.4887], ["H", "2i", 0.162, 0.123, 0.622], ["H", "2i", 0.1686, 0.5402, 0.9534], ["H", "2i", 0.231, 0.064, 0.562], ["H", "2i", 0.2609, 0.6165, 0.431], ["H", "2i", 0.2818, 0.1049, 0.2036], ["H", "2i", 0.2973, 0.9328, 0.8744], ["H", "2i", 0.3298, 0.7765, 0.0062], ["H", "2i", 0.355, 0.4066, 0.6756], ["H", "2i", 0.377, 0.848, 0.233], ["H", "2i", 0.4336, 0.5058, 0.1198], ["H", "2i", 0.479, 0.156, 0.763], ["H", "2i", 0.4966, 0.1919, 0.4072], ["O", "2i", 0.2502, 0.1174, 0.6157], ["O", "2i", 0.437, 0.8369, 0.1923], ["N", "2i", 0.2491, 0.7434, 0.9306], ["I", "2i", 0.154, 0.2182, 0.9499], ["Cl", "2i", 0.1383, 0.8617, 0.3548]]}}, "measured": ["Measured at an unlisted temperature: a = 8.031 Å, b = 9.925 Å, c = 10.097 Å, α = 97.92°, β = 99.42° and γ = 109.00° (Mondal et al., Photochemical & photobiological sciences : Official journal of the European Photochemistry Association and the European Society for Photobiology, 2011; COD 1515727). The relaxed volume is 6.0% smaller. In the measured cell, the relaxed fractional coordinates put every atom but H within 0.16 Å of its measured place, and every H within 0.38 Å. A measured place of H is often rough, above all where it was found with X-rays, which hardly see H and put it too near the atom that it is bonded to."], "notes_on_the_results": {"notes": ["DFT reaches this structure both by itself and after a learned potential has taken the relaxation's first steps. No distortion of lower symmetry was looked for, except any that an order of spins or orbitals brings, so the crystal may be unstable against one.", "Its volume ends 6% smaller than in the measured structure from which it began. The calculation leaves out thermal and zero-point expansion.", "The strongest bonds, judged by their lengths, form separate C₁₃H₁₁NI and H₂O groups and single Cl atoms, and the shortest contact between those is H–O at 1.68 Å. Between atoms other than H it is O–N at 2.70 Å.", "No moments survive from a start with parallel spins.", "The band gap is indirect, from the zone-boundary point k = (0.5, 0, −0.5) to the zone-boundary point k = (0, 0.5, −0.5). The least direct gap lies at a point near k = (0.29, −0.61, 0.35). Here k is in the reciprocal axes of the conventional cell.", "In our tests on crystals of molecules, so narrow a gap in r²SCAN+rVV10 was typically 25 to 40% narrower than HSE06's, which may itself be too narrow."]}, "run_times": {"relaxation_and_ground_state": ["The learned potential PET-MAD, first guess at the structure, which DFT may not use (66 atoms): 52 s on 4 vCPUs (Intel Xeon).", "r²SCAN+rVV10 single point, 3 runs (66 atoms): from 8 s (12 k-points) to 25 s (18 k-points, spin-polarised) on 16 vCPUs, summing to 56 s.", "r²SCAN+rVV10 relaxation, 3 runs (66 atoms): from 35 s (12 k-points, 11 steps) to 70 s (18 k-points, 12 steps) on 16 vCPUs, summing to 2.3 min.", "r²SCAN+rVV10 single point with band energies, 3 runs (66 atoms, 18 k-points): from 12 s (bands at 30 k-points) to 52 s (bands at 79 k-points) on 16 vCPUs, summing to 1.8 min.", "r²SCAN+rVV10+SOC single point with band energies (66 atoms, 12 k-points, bands at 14 k-points): 32 s on 16 vCPUs (AMD EPYC).", "Together these used 93 vCPU-minutes."]}}